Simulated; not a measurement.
{"formula": "Mg2AgAl", "space_group": "Cmcm", "property": "electric field gradients and quadrupole couplings", "method": {"name": "r²SCAN", "program": "dft", "known_error": "In our tests on 74 crystals, 83 quadrupole couplings of various elements lay typically 10% from the measured ones, and within 25% four times in five, though small ones can be far off."}, "notes": ["The gradients are for atoms at rest. Vzz is the tensor's principal value of largest size. A coupling is the size of eQVzz/h, for the isotope's tabulated quadrupole moment Q (Stone, IAEA, INDC(NDS)-0833, 2021)."], "caution": "Some of these results are doubtful; see the notes after them.", "structure": {"cell": {"a": 8.425, "b": 6.904, "c": 5.199}, "sites": [["Mg", "8g", 0.1872, 0.3416, 0.25], ["Ag", "4c", 0, 0.6692, 0.25], ["Al", "4a", 0, 0, 0]], "relaxed_in": "r²SCAN", "starting_structure": "a calculated one from the Alexandria database"}, "values": {"sites": {"Mg": {"Vzz_1e21_V_per_m2": -0.76, "asymmetry": 0.53, "isotope": "25Mg", "quadrupole_coupling_size_MHz": 3.64, "highest_NQR_line_MHz": 1.04}, "Ag": {"Vzz_1e21_V_per_m2": 1.06, "asymmetry": 0.48}, "Al": {"Vzz_1e21_V_per_m2": 2.03, "asymmetry": 0.39, "Vzz_axis": "along a", "isotope": "27Al", "quadrupole_coupling_size_MHz": 7.18, "highest_NQR_line_MHz": 2.09}}}, "ground_state": {"method": "r²SCAN", "program": "dft", "energy_above_hull_meV_per_atom": 16, "magnetic_order": "none"}, "notes_on_the_results": {"notes": ["By Löwdin's projections, Al's p orbital along the axis of Vzz holds 1.08 electrons, and the two across it 1.03 each on average. These counts move charge from anions to cations, so they compare only between sites with like neighbours, and to about 0.03 electron. In our tests an imbalance of under 0.2 electron followed the gradient poorly.", "At Mg and Ag, a coarser mesh of k-points may change the gradient by up to a quarter, or by 0.04 × 10²¹ V/m² where it is small."]}, "run_times": {"this_property": ["r²SCAN single point with electric field gradients, 2 runs (8 atoms): 6 s (1,200 k-points) and 18 s (2,592 k-points) on 16 vCPUs (AMD EPYC).", "r²SCAN single point (8 atoms, 576 k-points): 20 s on 4 vCPUs (AMD EPYC).", "Together these used 7.7 vCPU-minutes."]}}